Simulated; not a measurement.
{"series": "Rh adatoms on faces of Pd", "what_changes": "the face", "about": "These values are gathered from the members' own records, and the series may have further members that aren't given here. A pair of members is compared in the methods that have both. The methods disagree on it if two put it in opposite orders, each by more than any stated margin, and it's otherwise too close to tell if one is within that margin. Signs are counted likewise. A percentage is null where the mean size is within the margin. Agreement between methods doesn't show that they're right.", "quantities": [{"quantity": "barrier for hopping, in the easiest direction, in eV", "methods_and_checks": ["Plane-wave PAW in the DFT code. Sites and paths were searched on a learned potential that was corrected to each member's first method, and were converged in every semilocal one, while any hybrid's values are single points. A barrier for hopping is the highest saddle on the lowest route that was found from the adatom's lowest site to a copy of it, less that site's energy. On flat faces, mostly of metals, r²SCAN+rVV10's barriers have a median error of 26% against 87 measurements, which misses our mark of 20%."], "members": [{"member": "Pd(100)", "note": "Its own record lists a doubt.", "PBEsol": 1.103, "r²SCAN+rVV10": 1.03, "RPBE": 0.926}, {"member": "Pd(111)", "note": "Its own record lists a doubt.", "PBEsol": 0.1, "r²SCAN+rVV10": 0.071, "RPBE": 0.094}], "agreement": {"margin": 0.02, "all methods": {"on_each_member's_sign": {"agree": 2, "disagree": 0}, "on_each_pair's_order": {"agree": 1, "disagree": 0}}, "r²SCAN+rVV10 against PBEsol": {"on_each_member's_sign": {"agree": 2, "disagree": 0}, "on_each_pair's_order": {"agree": 1, "disagree": 0}, "mean_difference": -0.051, "mean_absolute_difference_as_percent_of_the_mean_size": 8.5, "mean_absolute_difference_in_changes_between_members_as_percent_of_their_mean_size": 4.4}, "RPBE against PBEsol": {"on_each_member's_sign": {"agree": 2, "disagree": 0}, "on_each_pair's_order": {"agree": 1, "disagree": 0}, "mean_difference": -0.0915, "mean_absolute_difference_as_percent_of_the_mean_size": 15.2, "mean_absolute_difference_in_changes_between_members_as_percent_of_their_mean_size": 17.0}}}, {"quantity": "adsorption energy, in eV", "methods_and_checks": ["Plane-wave PAW in the DFT code. Sites and paths were searched on a learned potential that was corrected to each member's first method, and were converged in every semilocal one, while any hybrid's values are single points. An adsorption energy is from the clean slab and the free atom, and is negative where the atom binds. Against 26 measured adsorption energies of metal atoms, nearly all on metals, r²SCAN+rVV10's median error is 26% (0.53 eV; always guessing the measured median gives 15%), and it binds too strongly in 21. That misses our mark of 10%."], "members": [{"member": "Pd(100)", "note": "Its own record lists a doubt.", "PBEsol": -5.046, "r²SCAN+rVV10": -4.392, "RPBE": -3.681}, {"member": "Pd(111)", "note": "Its own record lists a doubt.", "PBEsol": -4.362, "r²SCAN+rVV10": -3.737, "RPBE": -3.132}], "agreement": {"margin": 0.02, "all methods": {"on_each_member's_sign": {"agree": 2, "disagree": 0}, "on_each_pair's_order": {"agree": 1, "disagree": 0}}, "r²SCAN+rVV10 against PBEsol": {"on_each_member's_sign": {"agree": 2, "disagree": 0}, "on_each_pair's_order": {"agree": 1, "disagree": 0}, "mean_difference": 0.639, "mean_absolute_difference_as_percent_of_the_mean_size": 13.6, "mean_absolute_difference_in_changes_between_members_as_percent_of_their_mean_size": 4.2}, "RPBE against PBEsol": {"on_each_member's_sign": {"agree": 2, "disagree": 0}, "on_each_pair's_order": {"agree": 1, "disagree": 0}, "mean_difference": 1.3, "mean_absolute_difference_as_percent_of_the_mean_size": 27.6, "mean_absolute_difference_in_changes_between_members_as_percent_of_their_mean_size": 19.7}}}]}